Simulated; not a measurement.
{"material": "amorphous Ga₀.₉Ta₀.₁O₁.₆ on GaN", "family": "amorphous insulators on GaN and silicon carbide", "design": {"channel": "GaN", "host": "Ga", "guest": "Ta", "share": 0.1, "nitrogen": 0}, "what": "one periodic stack of amorphous Ga₀.₉Ta₀.₁O₁.₆ and GaN(0001), with two interfaces", "formula": "Ga163Ta5H18N120O86", "method": "Quenched from the melt with the learned potential PET-MAD, and partly relaxed in r²SCAN with the channel's inner planes held. The barriers use this stack's line-up, HSE06 edges for the channel, and dielectric-dependent PBE0 edges for the vibrating glass. The channel is two mirrored halves, whose backs are capped with hydrogen and face each other across a gap.", "check_against_measurements": {"summary": "Barriers for holes were compared with 18 photoemission values from three groups, mostly of simple oxides on GaN. A change of insulator within one group's values was 0.63 eV off, against 1.03 eV for predicting no change, but among the metal oxides alone it was hardly better than predicting no change. Barriers for electrons failed the same check (1.6 eV off, no better than no change), and oxynitrides, the interface's own dipole and the other properties are unchecked.", "properties": {"barrier for holes": {"bar": "missed, with an error in a change of 0.63 eV, where 0.5 was allowed and predicting no change gives 1.03", "least_change_taken_as_resolved": "0.65 eV"}}, "failed": {"barrier for electrons": "an error in a change of 1.63 eV, against a bar of 0.50 and 1.60 for predicting no change"}}, "known_limit": "Against 12 measured cases on GaN and SiC, ten of this method's conduction edges were within about 0.8 eV, as often high as low. MgO's was about 3 eV too low, and that of an oxide of Al and Ti 1.5 eV too high. So a change in the barrier for electrons between insulators was no better than predicting none.", "caveats": ["By our own rule, a cell is partly crystallised if its cations' strongest Bragg peak is over half a perfect crystal's. Glassy ones have 0.15 to 0.4 of it, and some lie between.", "The hybrid's gaps of these glasses can miss those of real films by about 2 eV either way. Silica's is 9.9 eV against a measured 8.9 (Afanas'ev and Stesmans, 2000), and MgO's barriers on GaN are 2.3 eV for holes and 0.1 for electrons, against a measured 1.2 and 2.8 (Supardan and colleagues, 2019)."], "against_photoemission": "This very pair wasn't compared. In the check's Ga₂O₃ on GaN, the insulator's conduction edge over the channel's valence edge is 0.38 eV below one group's measured value, and the barrier for holes is within 0.1 eV of one group's measured value. This design may miss by another amount.", "quench_ps": 14.7, "partly_crystallised": false, "strongest_bragg_peak_of_the_cations": 0.284, "barriers_ev": {"electrons": 0.573, "holes": 1.271}, "r2scan_gap_at_one_k_point_ev": 2.402, "largest_force_left_ev_angstrom": 0.074, "structure_from_learned_potential": {"lattice_angstrom": [[9.567, 5.524, 0.0], [-9.567, 5.524, 0.0], [0.0, 0.0, 47.267]], "sites_fractional": [["Ga", 0.0046, 0.5044, 0.5942], ["Ga", 0.1735, 0.8377, 0.5926], ["Ga", 0.0018, 0.0051, 0.5934], ["Ga", 0.1686, 0.3344, 0.5954], ["Ga", 0.3345, 0.6652, 0.592], ["Ga", 0.334, 0.1716, 0.5937], ["Ga", 0.5038, 0.5019, 0.5927], ["Ga", 0.6688, 0.8296, 0.593], ["Ga", 0.5062, 0.0012, 0.593], ["Ga", 0.6623, 0.3309, 0.5942], ["Ga", 0.8385, 0.6693, 0.5923], ["Ga", 0.8355, 0.1686, 0.5943], ["N", 0.1692, 0.6686, 0.5791], ["N", 0.3401, 0.006, 0.5807], ["N", 0.1678, 0.1704, 0.5797], ["N", 0.3339, 0.4974, 0.58], ["N", 0.5021, 0.8321, 0.5797], ["N", 0.5007, 0.334, 0.5793], ["N", 0.6715, 0.6669, 0.5789], ["N", 0.8321, 0.0004, 0.5803], ["N", 0.6708, 0.1692, 0.5799], ["N", 0.8341, 0.4978, 0.5812], ["N", 0.0051, 0.8387, 0.5801], ["N", 0.0031, 0.336, 0.5813], ["Ga", 0.1668, 0.6667, 0.5383], ["Ga", 0.3345, 0.0013, 0.539], ["Ga", 0.167, 0.1677, 0.5388], ["Ga", 0.333, 0.4988, 0.5388], ["Ga", 0.5003, 0.8331, 0.5386], ["Ga", 0.5002, 0.3332, 0.5386], ["Ga", 0.6671, 0.6666, 0.5382], ["Ga", 0.8331, 0.0002, 0.5389], ["Ga", 0.6676, 0.1673, 0.5388], ["Ga", 0.8332, 0.499, 0.5392], ["Ga", 0.0007, 0.8345, 0.5387], ["Ga", 0.0008, 0.3337, 0.5394], ["N", 0.0, 0.5, 0.5251], ["N", 0.1667, 0.8333, 0.5251], ["N", 0.0, 0.0, 0.5251], ["N", 0.1667, 0.3333, 0.5251], ["N", 0.3333, 0.6667, 0.5251], ["N", 0.3333, 0.1667, 0.5251], ["N", 0.5, 0.5, 0.5251], ["N", 0.6667, 0.8333, 0.5251], ["N", 0.5, 0.0, 0.5251], ["N", 0.6667, 0.3333, 0.5251], ["N", 0.8333, 0.6667, 0.5251], ["N", 0.8333, 0.1667, 0.5251], ["Ga", 0.0, 0.5, 0.4837], ["Ga", 0.1667, 0.8333, 0.4837], ["Ga", 0.0, 0.0, 0.4837], ["Ga", 0.1667, 0.3333, 0.4837], ["Ga", 0.3333, 0.6667, 0.4837], ["Ga", 0.3333, 0.1667, 0.4837], ["Ga", 0.5, 0.5, 0.4837], ["Ga", 0.6667, 0.8333, 0.4837], ["Ga", 0.5, 0.0, 0.4837], ["Ga", 0.6667, 0.3333, 0.4837], ["Ga", 0.8333, 0.6667, 0.4837], ["Ga", 0.8333, 0.1667, 0.4837], ["N", 0.1667, 0.6667, 0.4702], ["N", 0.3333, 1.0, 0.4702], ["N", 0.1667, 0.1667, 0.4702], ["N", 0.3333, 0.5, 0.4702], ["N", 0.5, 0.8333, 0.4702], ["N", 0.5, 0.3333, 0.4702], ["N", 0.6667, 0.6667, 0.4702], ["N", 0.8333, 1.0, 0.4702], ["N", 0.6667, 0.1667, 0.4702], ["N", 0.8333, 0.5, 0.4702], ["N", 0.0, 0.8333, 0.4702], ["N", 1.0, 0.3333, 0.4702], ["Ga", 0.1667, 0.6667, 0.4288], ["Ga", 0.3333, 1.0, 0.4288], ["Ga", 0.1667, 0.1667, 0.4288], ["Ga", 0.3333, 0.5, 0.4288], ["Ga", 0.5, 0.8333, 0.4288], ["Ga", 0.5, 0.3333, 0.4288], ["Ga", 0.6667, 0.6667, 0.4288], ["Ga", 0.8333, 1.0, 0.4288], ["Ga", 0.6667, 0.1667, 0.4288], ["Ga", 0.8333, 0.5, 0.4288], ["Ga", 0.0, 0.8333, 0.4288], ["Ga", 1.0, 0.3333, 0.4288], ["N", 0.0, 0.5, 0.4152], ["N", 0.1667, 0.8333, 0.4152], ["N", 0.0, 0.0, 0.4152], ["N", 0.1667, 0.3333, 0.4152], ["N", 0.3333, 0.6667, 0.4152], ["N", 0.3333, 0.1667, 0.4152], ["N", 0.5, 0.5, 0.4152], ["N", 0.6667, 0.8333, 0.4152], ["N", 0.5, 0.0, 0.4152], ["N", 0.6667, 0.3333, 0.4152], ["N", 0.8333, 0.6667, 0.4152], ["N", 0.8333, 0.1667, 0.4152], ["Ga", 0.0, 0.5, 0.3738], ["Ga", 0.1667, 0.8333, 0.3738], ["Ga", 0.0, 0.0, 0.3738], ["Ga", 0.1667, 0.3333, 0.3738], ["Ga", 0.3333, 0.6667, 0.3738], ["Ga", 0.3333, 0.1667, 0.3738], ["Ga", 0.5, 0.5, 0.3738], ["Ga", 0.6667, 0.8333, 0.3738], ["Ga", 0.5, 0.0, 0.3738], ["Ga", 0.6667, 0.3333, 0.3738], ["Ga", 0.8333, 0.6667, 0.3738], ["Ga", 0.8333, 0.1667, 0.3738], ["N", 0.1667, 0.6667, 0.3603], ["N", 0.3333, 1.0, 0.3603], ["N", 0.1667, 0.1667, 0.3603], ["N", 0.3333, 0.5, 0.3603], ["N", 0.5, 0.8333, 0.3603], ["N", 0.5, 0.3333, 0.3603], ["N", 0.6667, 0.6667, 0.3603], ["N", 0.8333, 1.0, 0.3603], ["N", 0.6667, 0.1667, 0.3603], ["N", 0.8333, 0.5, 0.3603], ["N", 0.0, 0.8333, 0.3603], ["N", 1.0, 0.3333, 0.3603], ["H", 0.3333, 1.0, 0.3387], ["H", 0.1667, 0.1667, 0.3387], ["H", 0.3333, 0.5, 0.3387], ["H", 0.5, 0.8333, 0.3387], ["H", 0.6667, 0.6667, 0.3387], ["H", 0.6667, 0.1667, 0.3387], ["H", 0.8333, 0.5, 0.3387], ["H", 0.0, 0.8333, 0.3387], ["H", 1.0, 0.3333, 0.3387], ["Ga", 0.9985, 0.5001, 0.9991], ["Ga", 0.1653, 0.8304, 0.0013], ["Ga", 0.9993, 0.9951, 0.0029], ["Ga", 0.1635, 0.3287, 0.0001], ["Ga", 0.3265, 0.6596, 0.0002], ["Ga", 0.3344, 0.1629, 0.9956], ["Ga", 0.4982, 0.4981, 0.0007], ["Ga", 0.6656, 0.8323, 0.0034], ["Ga", 0.5024, 0.9967, 0.0012], ["Ga", 0.6689, 0.3305, 0.9998], ["Ga", 0.8285, 0.6602, 0.9979], ["Ga", 0.8331, 0.1636, 0.9999], ["N", 0.1632, 0.6632, 0.0143], ["N", 0.3343, 1.0, 0.0128], ["N", 0.1707, 0.165, 0.013], ["N", 0.3297, 0.4943, 0.0138], ["N", 0.4937, 0.8261, 0.0143], ["N", 0.4991, 0.3294, 0.0116], ["N", 0.6655, 0.6633, 0.0141], ["N", 0.8343, 0.9991, 0.0152], ["N", 0.6678, 0.1638, 0.014], ["N", 0.8329, 0.4987, 0.0135], ["N", 0.9955, 0.8257, 0.0134], ["N", 0.9987, 0.333, 0.0126], ["Ga", 0.1661, 0.6658, 0.055], ["Ga", 0.3336, 0.001, 0.0543], ["Ga", 0.1688, 0.1673, 0.0545], ["Ga", 0.3329, 0.4995, 0.0549], ["Ga", 0.4984, 0.8321, 0.0554], ["Ga", 0.4995, 0.3319, 0.0539], ["Ga", 0.6672, 0.6658, 0.0551], ["Ga", 0.8337, 0.0006, 0.0558], ["Ga", 0.6673, 0.1666, 0.055], ["Ga", 0.8337, 0.5004, 0.0545], ["Ga", 0.9988, 0.8312, 0.0549], ["Ga", 0.9999, 0.3337, 0.0545], ["N", 0.0, 0.5, 0.0685], ["N", 0.1667, 0.8333, 0.0685], ["N", 0.0, 0.0, 0.0685], ["N", 0.1667, 0.3333, 0.0685], ["N", 0.3333, 0.6667, 0.0685], ["N", 0.3333, 0.1667, 0.0685], ["N", 0.5, 0.5, 0.0685], ["N", 0.6667, 0.8333, 0.0685], ["N", 0.5, 0.0, 0.0685], ["N", 0.6667, 0.3333, 0.0685], ["N", 0.8333, 0.6667, 0.0685], ["N", 0.8333, 0.1667, 0.0685], ["Ga", 0.0, 0.5, 0.1099], ["Ga", 0.1667, 0.8333, 0.1099], ["Ga", 0.0, 0.0, 0.1099], ["Ga", 0.1667, 0.3333, 0.1099], ["Ga", 0.3333, 0.6667, 0.1099], ["Ga", 0.3333, 0.1667, 0.1099], ["Ga", 0.5, 0.5, 0.1099], ["Ga", 0.6667, 0.8333, 0.1099], ["Ga", 0.5, 0.0, 0.1099], ["Ga", 0.6667, 0.3333, 0.1099], ["Ga", 0.8333, 0.6667, 0.1099], ["Ga", 0.8333, 0.1667, 0.1099], ["N", 0.1667, 0.6667, 0.1234], ["N", 0.3333, 1.0, 0.1234], ["N", 0.1667, 0.1667, 0.1234], ["N", 0.3333, 0.5, 0.1234], ["N", 0.5, 0.8333, 0.1234], ["N", 0.5, 0.3333, 0.1234], ["N", 0.6667, 0.6667, 0.1234], ["N", 0.8333, 1.0, 0.1234], ["N", 0.6667, 0.1667, 0.1234], ["N", 0.8333, 0.5, 0.1234], ["N", 0.0, 0.8333, 0.1234], ["N", 1.0, 0.3333, 0.1234], ["Ga", 0.1667, 0.6667, 0.1648], ["Ga", 0.3333, 1.0, 0.1648], ["Ga", 0.1667, 0.1667, 0.1648], ["Ga", 0.3333, 0.5, 0.1648], ["Ga", 0.5, 0.8333, 0.1648], ["Ga", 0.5, 0.3333, 0.1648], ["Ga", 0.6667, 0.6667, 0.1648], ["Ga", 0.8333, 1.0, 0.1648], ["Ga", 0.6667, 0.1667, 0.1648], ["Ga", 0.8333, 0.5, 0.1648], ["Ga", 0.0, 0.8333, 0.1648], ["Ga", 1.0, 0.3333, 0.1648], ["N", 0.0, 0.5, 0.1784], ["N", 0.1667, 0.8333, 0.1784], ["N", 0.0, 0.0, 0.1784], ["N", 0.1667, 0.3333, 0.1784], ["N", 0.3333, 0.6667, 0.1784], ["N", 0.3333, 0.1667, 0.1784], ["N", 0.5, 0.5, 0.1784], ["N", 0.6667, 0.8333, 0.1784], ["N", 0.5, 0.0, 0.1784], ["N", 0.6667, 0.3333, 0.1784], ["N", 0.8333, 0.6667, 0.1784], ["N", 0.8333, 0.1667, 0.1784], ["Ga", 0.0, 0.5, 0.2198], ["Ga", 0.1667, 0.8333, 0.2198], ["Ga", 0.0, 0.0, 0.2198], ["Ga", 0.1667, 0.3333, 0.2198], ["Ga", 0.3333, 0.6667, 0.2198], ["Ga", 0.3333, 0.1667, 0.2198], ["Ga", 0.5, 0.5, 0.2198], ["Ga", 0.6667, 0.8333, 0.2198], ["Ga", 0.5, 0.0, 0.2198], ["Ga", 0.6667, 0.3333, 0.2198], ["Ga", 0.8333, 0.6667, 0.2198], ["Ga", 0.8333, 0.1667, 0.2198], ["N", 0.1667, 0.6667, 0.2333], ["N", 0.3333, 1.0, 0.2333], ["N", 0.1667, 0.1667, 0.2333], ["N", 0.3333, 0.5, 0.2333], ["N", 0.5, 0.8333, 0.2333], ["N", 0.5, 0.3333, 0.2333], ["N", 0.6667, 0.6667, 0.2333], ["N", 0.8333, 1.0, 0.2333], ["N", 0.6667, 0.1667, 0.2333], ["N", 0.8333, 0.5, 0.2333], ["N", 0.0, 0.8333, 0.2333], ["N", 1.0, 0.3333, 0.2333], ["H", 0.3333, 1.0, 0.2549], ["H", 0.1667, 0.1667, 0.2549], ["H", 0.3333, 0.5, 0.2549], ["H", 0.5, 0.8333, 0.2549], ["H", 0.6667, 0.6667, 0.2549], ["H", 0.6667, 0.1667, 0.2549], ["H", 0.8333, 0.5, 0.2549], ["H", 0.0, 0.8333, 0.2549], ["H", 1.0, 0.3333, 0.2549], ["O", 0.6318, 0.7028, 0.8648], ["O", 0.487, 0.5226, 0.9618], ["O", 0.8095, 0.7918, 0.6808], ["O", 0.9114, 0.8162, 0.8878], ["O", 0.0988, 0.8406, 0.6786], ["O", 0.8533, 0.6772, 0.6315], ["O", 0.2761, 0.9136, 0.7721], ["Ga", 0.8752, 0.0528, 0.6551], ["Ga", 0.2384, 0.605, 0.8497], ["O", 0.0179, 0.1502, 0.8163], ["Ga", 0.3157, 0.4858, 0.9449], ["O", 0.3507, 0.4906, 0.9081], ["Ga", 0.3508, 0.9603, 0.9446], ["O", 0.7911, 0.5471, 0.8603], ["O", 0.6157, 0.5942, 0.8024], ["O", 0.8291, 0.1743, 0.6341], ["Ga", 0.0382, 0.5827, 0.7111], ["O", 0.1429, 0.7373, 0.7322], ["O", 0.6863, 0.8514, 0.7337], ["Ga", 0.5808, 0.4183, 0.8001], ["Ga", 0.6324, 0.3739, 0.8737], ["Ga", 0.1153, 0.0791, 0.7519], ["Ga", 0.9941, 0.9104, 0.6937], ["Ga", 0.1822, 0.2029, 0.6557], ["O", 0.6593, 0.7998, 0.6321], ["O", 0.0086, 0.6644, 0.7846], ["O", 0.5932, 0.9991, 0.9074], ["Ga", 0.741, 0.4296, 0.6983], ["O", 0.0674, 0.2122, 0.7573], ["O", 0.5147, 0.0845, 0.8035], ["O", 0.4173, 0.0961, 0.6764], ["O", 0.9203, 0.5612, 0.682], ["O", 0.1774, 0.5508, 0.6899], ["O", 0.1754, 0.8326, 0.6312], ["Ga", 0.4774, 0.6436, 0.8893], ["Ga", 0.6568, 0.6745, 0.9477], ["Ga", 0.3248, 0.1723, 0.9162], ["Ga", 0.0811, 0.8237, 0.7593], ["Ga", 0.8996, 0.4719, 0.7725], ["O", 0.2159, 0.4338, 0.8522], ["O", 0.4347, 0.2616, 0.8841], ["O", 0.9942, 0.524, 0.9594], ["Ta", 0.2116, 0.4136, 0.7637], ["O", 0.5404, 0.0797, 0.7416], ["O", 0.289, 0.1306, 0.7368], ["Ga", 0.1073, 0.7224, 0.8186], ["Ga", 0.7929, 0.0241, 0.8326], ["O", 0.8427, 0.0038, 0.9206], ["Ga", 0.5333, 0.1514, 0.707], ["O", 0.7083, 0.3342, 0.9622], ["O", 0.6651, 0.8343, 0.9648], ["O", 0.3447, 0.6545, 0.6311], ["O", 0.7446, 0.3928, 0.7961], ["Ga", 0.7407, 0.1478, 0.8882], ["Ga", 0.0057, 0.6852, 0.6509], ["Ga", 0.6906, 0.6479, 0.6516], ["O", 0.4317, 0.8175, 0.7268], ["O", 0.7909, 0.6349, 0.9593], ["O", 0.517, 0.9907, 0.9621], ["O", 0.2709, 0.6081, 0.9627], ["Ta", 0.0104, 0.1279, 0.9402], ["O", 0.5108, 0.6978, 0.6804], ["O", 0.6884, 0.4452, 0.91], ["O", 0.644, 0.488, 0.6746], ["Ga", 0.4197, 0.1087, 0.77], ["O", 0.0371, 0.5392, 0.6334], ["Ga", 0.0418, 0.9797, 0.8214], ["O", 0.7032, 0.2429, 0.6865], ["O", 0.8062, 0.0377, 0.871], ["O", 0.7119, 0.9867, 0.6754], ["Ga", 0.3584, 0.6966, 0.6981], ["O", 0.8392, 0.2981, 0.9131], ["Ga", 0.1811, 0.5197, 0.6496], ["O", 0.1507, 0.1579, 0.9145], ["O", 0.2811, 0.7344, 0.818], ["Ga", 0.658, 0.7328, 0.8266], ["Ga", 0.283, 0.9254, 0.6639], ["Ga", 0.4898, 0.3406, 0.653], ["O", 0.368, 0.8241, 0.6716], ["O", 0.0201, 0.0061, 0.964], ["O", 0.5444, 0.3126, 0.8353], ["O", 0.4824, 0.8454, 0.7794], ["O", 0.055, 0.829, 0.8398], ["O", 0.5635, 0.3255, 0.7191], ["Ga", 0.3853, 0.3049, 0.7186], ["Ga", 0.6647, 0.1618, 0.6504], ["O", 0.3504, 0.1396, 0.9562], ["Ga", 0.1538, 0.6701, 0.9413], ["O", 0.1653, 0.351, 0.6364], ["O", 0.3411, 0.3061, 0.68], ["O", 0.8413, 0.1377, 0.9614], ["O", 0.1838, 0.8285, 0.9626], ["Ga", 0.6718, 0.9822, 0.9431], ["O", 0.3219, 0.1991, 0.632], ["O", 0.2791, 0.3947, 0.7975], ["O", 0.8441, 0.889, 0.8255], ["O", 0.6268, 0.7432, 0.9149], ["O", 0.8752, 0.4712, 0.7329], ["O", 0.0732, 0.616, 0.8527], ["O", 0.0095, 0.0536, 0.6309], ["O", 0.2439, 0.5921, 0.759], ["O", 0.7761, 0.0739, 0.7679], ["Ga", 0.3836, 0.1448, 0.8515], ["O", 0.3314, 0.0125, 0.9084], ["O", 0.4541, 0.2829, 0.7777], ["O", 0.8088, 0.1864, 0.8185], ["O", 0.606, 0.8788, 0.827], ["O", 0.0301, 0.0915, 0.6822], ["O", 0.3875, 0.7308, 0.8719], ["O", 0.0093, 0.9078, 0.7324], ["Ga", 0.4556, 0.905, 0.819], ["O", 0.0752, 0.9627, 0.7836], ["Ga", 0.507, 0.8164, 0.6484], ["Ga", 0.7735, 0.8642, 0.8894], ["Ga", 0.929, 0.2017, 0.7874], ["Ta", 0.8224, 0.4365, 0.9324], ["O", 0.3133, 0.7875, 0.9214], ["O", 0.5332, 0.5034, 0.6307], ["Ga", 0.4037, 0.9002, 0.8898], ["Ga", 0.306, 0.776, 0.7565], ["O", 0.6862, 0.2389, 0.8631], ["O", 0.4031, 0.9829, 0.8539], ["Ta", 0.9547, 0.684, 0.8744], ["O", 0.6167, 0.2854, 0.6323], ["O", 0.3308, 0.4185, 0.7355], ["O", 0.0097, 0.3878, 0.7775], ["O", 0.1578, 0.3156, 0.9597], ["Ga", 0.6721, 0.236, 0.8217], ["Ga", 0.1931, 0.2918, 0.8302], ["O", 0.5368, 0.9903, 0.6316], ["Ga", 0.6801, 0.831, 0.6964], ["O", 0.2216, 0.1365, 0.8374], ["O", 0.9909, 0.6172, 0.9099], ["Ta", 0.6099, 0.9487, 0.7516]]}, "structure_after_r2scan": {"lattice_angstrom": [[9.567, 5.524, 0.0], [-9.567, 5.524, 0.0], [0.0, 0.0, 47.267]], "sites_fractional": [["Ga", 0.0031, 0.5041, 0.5942], ["Ga", 0.1725, 0.8371, 0.5925], ["Ga", 0.0006, 0.0046, 0.5935], ["Ga", 0.1676, 0.3343, 0.5954], ["Ga", 0.333, 0.6643, 0.592], ["Ga", 0.3326, 0.1707, 0.5935], ["Ga", 0.5028, 0.5012, 0.5927], ["Ga", 0.6672, 0.8289, 0.5933], ["Ga", 0.5055, 0.0007, 0.5932], ["Ga", 0.661, 0.3302, 0.5944], ["Ga", 0.8372, 0.669, 0.5924], ["Ga", 0.8346, 0.1688, 0.5944], ["N", 0.1681, 0.6682, 0.5791], ["N", 0.3393, 0.0054, 0.5807], ["N", 0.1665, 0.1702, 0.5797], ["N", 0.3332, 0.497, 0.5799], ["N", 0.5009, 0.8316, 0.5798], ["N", 0.4998, 0.3334, 0.5793], ["N", 0.6706, 0.6667, 0.579], ["N", 0.8309, 0.0002, 0.5805], ["N", 0.6698, 0.1689, 0.58], ["N", 0.8328, 0.4977, 0.5812], ["N", 0.0041, 0.8384, 0.5801], ["N", 0.0022, 0.3359, 0.5813], ["Ga", 0.1667, 0.6667, 0.5383], ["Ga", 0.3345, 0.0013, 0.539], ["Ga", 0.1669, 0.1678, 0.5388], ["Ga", 0.3329, 0.4987, 0.5387], ["Ga", 0.5003, 0.8332, 0.5386], ["Ga", 0.5001, 0.3332, 0.5386], ["Ga", 0.6671, 0.6667, 0.5383], ["Ga", 0.8328, 0.0001, 0.539], ["Ga", 0.6674, 0.1673, 0.5389], ["Ga", 0.833, 0.499, 0.5392], ["Ga", 0.0006, 0.8345, 0.5387], ["Ga", 0.0007, 0.3337, 0.5394], ["N", 0.0, 0.5, 0.5251], ["N", 0.1667, 0.8333, 0.5251], ["N", 0.0, 0.0, 0.5251], ["N", 0.1667, 0.3333, 0.5251], ["N", 0.3333, 0.6667, 0.5251], ["N", 0.3333, 0.1667, 0.5251], ["N", 0.5, 0.5, 0.5251], ["N", 0.6667, 0.8333, 0.5251], ["N", 0.5, 0.0, 0.5251], ["N", 0.6667, 0.3333, 0.5251], ["N", 0.8333, 0.6667, 0.5251], ["N", 0.8333, 0.1667, 0.5251], ["Ga", 0.0, 0.5, 0.4837], ["Ga", 0.1667, 0.8333, 0.4837], ["Ga", 0.0, 0.0, 0.4837], ["Ga", 0.1667, 0.3333, 0.4837], ["Ga", 0.3333, 0.6667, 0.4837], ["Ga", 0.3333, 0.1667, 0.4837], ["Ga", 0.5, 0.5, 0.4837], ["Ga", 0.6667, 0.8333, 0.4837], ["Ga", 0.5, 0.0, 0.4837], ["Ga", 0.6667, 0.3333, 0.4837], ["Ga", 0.8333, 0.6667, 0.4837], ["Ga", 0.8333, 0.1667, 0.4837], ["N", 0.1667, 0.6667, 0.4702], ["N", 0.3333, 1.0, 0.4702], ["N", 0.1667, 0.1667, 0.4702], ["N", 0.3333, 0.5, 0.4702], ["N", 0.5, 0.8333, 0.4702], ["N", 0.5, 0.3333, 0.4702], ["N", 0.6667, 0.6667, 0.4702], ["N", 0.8333, 1.0, 0.4702], ["N", 0.6667, 0.1667, 0.4702], ["N", 0.8333, 0.5, 0.4702], ["N", 0.0, 0.8333, 0.4702], ["N", 1.0, 0.3333, 0.4702], ["Ga", 0.1667, 0.6667, 0.4288], ["Ga", 0.3333, 1.0, 0.4288], ["Ga", 0.1667, 0.1667, 0.4288], ["Ga", 0.3333, 0.5, 0.4288], ["Ga", 0.5, 0.8333, 0.4288], ["Ga", 0.5, 0.3333, 0.4288], ["Ga", 0.6667, 0.6667, 0.4288], ["Ga", 0.8333, 1.0, 0.4288], ["Ga", 0.6667, 0.1667, 0.4288], ["Ga", 0.8333, 0.5, 0.4288], ["Ga", 0.0, 0.8333, 0.4288], ["Ga", 1.0, 0.3333, 0.4288], ["N", 0.0, 0.5, 0.4152], ["N", 0.1667, 0.8333, 0.4152], ["N", 0.0, 0.0, 0.4152], ["N", 0.1667, 0.3333, 0.4152], ["N", 0.3333, 0.6667, 0.4152], ["N", 0.3333, 0.1667, 0.4152], ["N", 0.5, 0.5, 0.4152], ["N", 0.6667, 0.8333, 0.4152], ["N", 0.5, 0.0, 0.4152], ["N", 0.6667, 0.3333, 0.4152], ["N", 0.8333, 0.6667, 0.4152], ["N", 0.8333, 0.1667, 0.4152], ["Ga", 0.0, 0.5, 0.3738], ["Ga", 0.1667, 0.8333, 0.3738], ["Ga", 0.0, 0.0, 0.3738], ["Ga", 0.1667, 0.3333, 0.3738], ["Ga", 0.3333, 0.6667, 0.3738], ["Ga", 0.3333, 0.1667, 0.3738], ["Ga", 0.5, 0.5, 0.3738], ["Ga", 0.6667, 0.8333, 0.3738], ["Ga", 0.5, 0.0, 0.3738], ["Ga", 0.6667, 0.3333, 0.3738], ["Ga", 0.8333, 0.6667, 0.3738], ["Ga", 0.8333, 0.1667, 0.3738], ["N", 0.1667, 0.6667, 0.3603], ["N", 0.3333, 1.0, 0.3603], ["N", 0.1667, 0.1667, 0.3603], ["N", 0.3333, 0.5, 0.3603], ["N", 0.5, 0.8333, 0.3603], ["N", 0.5, 0.3333, 0.3603], ["N", 0.6667, 0.6667, 0.3603], ["N", 0.8333, 1.0, 0.3603], ["N", 0.6667, 0.1667, 0.3603], ["N", 0.8333, 0.5, 0.3603], ["N", 0.0, 0.8333, 0.3603], ["N", 1.0, 0.3333, 0.3603], ["H", 0.3333, 1.0, 0.3387], ["H", 0.1667, 0.1667, 0.3387], ["H", 0.3333, 0.5, 0.3387], ["H", 0.5, 0.8333, 0.3387], ["H", 0.6667, 0.6667, 0.3387], ["H", 0.6667, 0.1667, 0.3387], ["H", 0.8333, 0.5, 0.3387], ["H", 0.0, 0.8333, 0.3387], ["H", 1.0, 0.3333, 0.3387], ["Ga", 0.9981, 0.5027, 0.9989], ["Ga", 0.1654, 0.833, 0.0014], ["Ga", 0.9991, 0.9976, 0.0027], ["Ga", 0.1627, 0.3308, 0.0001], ["Ga", 0.3266, 0.662, 0.0003], ["Ga", 0.3346, 0.1655, 0.9957], ["Ga", 0.4978, 0.5006, 0.0006], ["Ga", 0.6651, 0.835, 0.0033], ["Ga", 0.5014, 0.9988, 0.001], ["Ga", 0.6698, 0.3331, 0.9996], ["Ga", 0.8276, 0.6631, 0.998], ["Ga", 0.8325, 0.1658, 0.9999], ["N", 0.1632, 0.6653, 0.0142], ["N", 0.3343, 0.0027, 0.013], ["N", 0.1706, 0.1674, 0.0129], ["N", 0.3292, 0.4962, 0.0138], ["N", 0.4934, 0.8286, 0.0143], ["N", 0.4997, 0.3321, 0.0115], ["N", 0.6646, 0.6659, 0.0141], ["N", 0.8344, 0.0014, 0.0151], ["N", 0.6673, 0.1659, 0.0139], ["N", 0.8331, 0.5017, 0.0135], ["N", 0.9956, 0.8285, 0.0133], ["N", 0.9982, 0.3352, 0.0126], ["Ga", 0.1659, 0.666, 0.055], ["Ga", 0.3337, 0.0013, 0.0544], ["Ga", 0.1688, 0.1676, 0.0545], ["Ga", 0.3328, 0.4996, 0.0549], ["Ga", 0.4983, 0.8325, 0.0553], ["Ga", 0.4996, 0.3324, 0.0538], ["Ga", 0.667, 0.6662, 0.0551], ["Ga", 0.8337, 0.0008, 0.0557], ["Ga", 0.6671, 0.1669, 0.0549], ["Ga", 0.8337, 0.5008, 0.0545], ["Ga", 0.9986, 0.8315, 0.0548], ["Ga", 0.9997, 0.3341, 0.0544], ["N", 0.0, 0.5, 0.0685], ["N", 0.1667, 0.8333, 0.0685], ["N", 0.0, 0.0, 0.0685], ["N", 0.1667, 0.3333, 0.0685], ["N", 0.3333, 0.6667, 0.0685], ["N", 0.3333, 0.1667, 0.0685], ["N", 0.5, 0.5, 0.0685], ["N", 0.6667, 0.8333, 0.0685], ["N", 0.5, 0.0, 0.0685], ["N", 0.6667, 0.3333, 0.0685], ["N", 0.8333, 0.6667, 0.0685], ["N", 0.8333, 0.1667, 0.0685], ["Ga", 0.0, 0.5, 0.1099], ["Ga", 0.1667, 0.8333, 0.1099], ["Ga", 0.0, 0.0, 0.1099], ["Ga", 0.1667, 0.3333, 0.1099], ["Ga", 0.3333, 0.6667, 0.1099], ["Ga", 0.3333, 0.1667, 0.1099], ["Ga", 0.5, 0.5, 0.1099], ["Ga", 0.6667, 0.8333, 0.1099], ["Ga", 0.5, 0.0, 0.1099], ["Ga", 0.6667, 0.3333, 0.1099], ["Ga", 0.8333, 0.6667, 0.1099], ["Ga", 0.8333, 0.1667, 0.1099], ["N", 0.1667, 0.6667, 0.1234], ["N", 0.3333, 1.0, 0.1234], ["N", 0.1667, 0.1667, 0.1234], ["N", 0.3333, 0.5, 0.1234], ["N", 0.5, 0.8333, 0.1234], ["N", 0.5, 0.3333, 0.1234], ["N", 0.6667, 0.6667, 0.1234], ["N", 0.8333, 1.0, 0.1234], ["N", 0.6667, 0.1667, 0.1234], ["N", 0.8333, 0.5, 0.1234], ["N", 0.0, 0.8333, 0.1234], ["N", 1.0, 0.3333, 0.1234], ["Ga", 0.1667, 0.6667, 0.1648], ["Ga", 0.3333, 1.0, 0.1648], ["Ga", 0.1667, 0.1667, 0.1648], ["Ga", 0.3333, 0.5, 0.1648], ["Ga", 0.5, 0.8333, 0.1648], ["Ga", 0.5, 0.3333, 0.1648], ["Ga", 0.6667, 0.6667, 0.1648], ["Ga", 0.8333, 1.0, 0.1648], ["Ga", 0.6667, 0.1667, 0.1648], ["Ga", 0.8333, 0.5, 0.1648], ["Ga", 0.0, 0.8333, 0.1648], ["Ga", 1.0, 0.3333, 0.1648], ["N", 0.0, 0.5, 0.1784], ["N", 0.1667, 0.8333, 0.1784], ["N", 0.0, 0.0, 0.1784], ["N", 0.1667, 0.3333, 0.1784], ["N", 0.3333, 0.6667, 0.1784], ["N", 0.3333, 0.1667, 0.1784], ["N", 0.5, 0.5, 0.1784], ["N", 0.6667, 0.8333, 0.1784], ["N", 0.5, 0.0, 0.1784], ["N", 0.6667, 0.3333, 0.1784], ["N", 0.8333, 0.6667, 0.1784], ["N", 0.8333, 0.1667, 0.1784], ["Ga", 0.0, 0.5, 0.2198], ["Ga", 0.1667, 0.8333, 0.2198], ["Ga", 0.0, 0.0, 0.2198], ["Ga", 0.1667, 0.3333, 0.2198], ["Ga", 0.3333, 0.6667, 0.2198], ["Ga", 0.3333, 0.1667, 0.2198], ["Ga", 0.5, 0.5, 0.2198], ["Ga", 0.6667, 0.8333, 0.2198], ["Ga", 0.5, 0.0, 0.2198], ["Ga", 0.6667, 0.3333, 0.2198], ["Ga", 0.8333, 0.6667, 0.2198], ["Ga", 0.8333, 0.1667, 0.2198], ["N", 0.1667, 0.6667, 0.2333], ["N", 0.3333, 1.0, 0.2333], ["N", 0.1667, 0.1667, 0.2333], ["N", 0.3333, 0.5, 0.2333], ["N", 0.5, 0.8333, 0.2333], ["N", 0.5, 0.3333, 0.2333], ["N", 0.6667, 0.6667, 0.2333], ["N", 0.8333, 1.0, 0.2333], ["N", 0.6667, 0.1667, 0.2333], ["N", 0.8333, 0.5, 0.2333], ["N", 0.0, 0.8333, 0.2333], ["N", 1.0, 0.3333, 0.2333], ["H", 0.3333, 1.0, 0.2549], ["H", 0.1667, 0.1667, 0.2549], ["H", 0.3333, 0.5, 0.2549], ["H", 0.5, 0.8333, 0.2549], ["H", 0.6667, 0.6667, 0.2549], ["H", 0.6667, 0.1667, 0.2549], ["H", 0.8333, 0.5, 0.2549], ["H", 0.0, 0.8333, 0.2549], ["H", 1.0, 0.3333, 0.2549], ["O", 0.6263, 0.7077, 0.8645], ["O", 0.485, 0.5263, 0.9617], ["O", 0.8065, 0.7915, 0.6811], ["O", 0.9053, 0.8182, 0.8874], ["O", 0.0977, 0.8456, 0.6782], ["O", 0.8514, 0.6784, 0.6317], ["O", 0.2718, 0.9169, 0.7719], ["Ga", 0.8767, 0.0584, 0.6554], ["Ga", 0.2333, 0.6097, 0.8497], ["O", 0.0149, 0.1549, 0.8161], ["Ga", 0.3137, 0.4888, 0.9448], ["O", 0.3467, 0.4941, 0.908], ["Ga", 0.3496, 0.9654, 0.9443], ["O", 0.7837, 0.5506, 0.8599], ["O", 0.6077, 0.5956, 0.8027], ["O", 0.8275, 0.176, 0.6343], ["Ga", 0.0364, 0.5849, 0.7112], ["O", 0.1374, 0.7411, 0.732], ["O", 0.6818, 0.8548, 0.7335], ["Ga", 0.5748, 0.4208, 0.7999], ["Ga", 0.6287, 0.3773, 0.8735], ["Ga", 0.1101, 0.0819, 0.7517], ["Ga", 0.9911, 0.9118, 0.6937], ["Ga", 0.1811, 0.2024, 0.6553], ["O", 0.6535, 0.7957, 0.6322], ["O", 0.0031, 0.6669, 0.7844], ["O", 0.5904, 0.0056, 0.9074], ["Ga", 0.7399, 0.4325, 0.6982], ["O", 0.0602, 0.2141, 0.7567], ["O", 0.5117, 0.088, 0.803], ["O", 0.4207, 0.0961, 0.6759], ["O", 0.9195, 0.566, 0.6821], ["O", 0.1739, 0.5517, 0.6899], ["O", 0.1745, 0.8317, 0.6311], ["Ga", 0.4729, 0.6475, 0.8891], ["Ga", 0.6545, 0.6794, 0.9476], ["Ga", 0.3236, 0.1775, 0.9163], ["Ga", 0.0765, 0.8276, 0.7592], ["Ga", 0.8952, 0.4751, 0.7723], ["O", 0.2164, 0.4404, 0.8514], ["O", 0.4327, 0.2666, 0.8842], ["O", 0.9954, 0.5288, 0.9593], ["Ta", 0.2055, 0.4148, 0.763], ["O", 0.5378, 0.0835, 0.7418], ["O", 0.2835, 0.1325, 0.7365], ["Ga", 0.1005, 0.7254, 0.8185], ["Ga", 0.7843, 0.027, 0.8322], ["O", 0.8401, 0.0058, 0.9203], ["Ga", 0.5325, 0.155, 0.707], ["O", 0.7131, 0.3395, 0.9622], ["O", 0.6625, 0.8385, 0.9647], ["O", 0.3404, 0.6519, 0.6309], ["O", 0.7398, 0.397, 0.7957], ["Ga", 0.7383, 0.1524, 0.8878], ["Ga", 0.0046, 0.6875, 0.6508], ["Ga", 0.6878, 0.6476, 0.6516], ["O", 0.4266, 0.8224, 0.7264], ["O", 0.7894, 0.6423, 0.9596], ["O", 0.5151, 0.9945, 0.962], ["O", 0.2736, 0.6146, 0.9625], ["Ta", 0.0076, 0.1319, 0.9399], ["O", 0.5083, 0.6996, 0.6809], ["O", 0.688, 0.4439, 0.9101], ["O", 0.642, 0.4886, 0.6745], ["Ga", 0.4155, 0.1115, 0.7698], ["O", 0.034, 0.5389, 0.6334], ["Ga", 0.0355, 0.9841, 0.8212], ["O", 0.703, 0.2459, 0.6867], ["O", 0.7997, 0.0397, 0.8706], ["O", 0.7129, 0.99, 0.6756], ["Ga", 0.3553, 0.6972, 0.6983], ["O", 0.8434, 0.3002, 0.9128], ["Ga", 0.177, 0.5187, 0.6497], ["O", 0.1501, 0.1636, 0.9147], ["O", 0.2749, 0.739, 0.8181], ["Ga", 0.6519, 0.7371, 0.8262], ["Ga", 0.2814, 0.9268, 0.6638], ["Ga", 0.4883, 0.3398, 0.6528], ["O", 0.3623, 0.8212, 0.6713], ["O", 0.0177, 0.0109, 0.9638], ["O", 0.5392, 0.3151, 0.835], ["O", 0.4753, 0.8447, 0.7794], ["O", 0.0471, 0.8316, 0.8395], ["O", 0.56, 0.3277, 0.7189], ["Ga", 0.3817, 0.3067, 0.7184], ["Ga", 0.6615, 0.1601, 0.651], ["O", 0.3501, 0.1444, 0.9562], ["Ga", 0.1557, 0.675, 0.9416], ["O", 0.1624, 0.3501, 0.6364], ["O", 0.3392, 0.3048, 0.6797], ["O", 0.8398, 0.141, 0.9615], ["O", 0.1846, 0.8329, 0.9628], ["Ga", 0.6699, 0.9867, 0.9428], ["O", 0.3198, 0.1968, 0.6319], ["O", 0.2748, 0.3974, 0.7967], ["O", 0.8374, 0.8935, 0.825], ["O", 0.6222, 0.7462, 0.9148], ["O", 0.8721, 0.4737, 0.7327], ["O", 0.0662, 0.6173, 0.8523], ["O", 0.0069, 0.0527, 0.631], ["O", 0.2366, 0.593, 0.7574], ["O", 0.7681, 0.0707, 0.7695], ["Ga", 0.3794, 0.1493, 0.8515], ["O", 0.3282, 0.0172, 0.9081], ["O", 0.449, 0.2853, 0.7774], ["O", 0.8057, 0.1923, 0.8187], ["O", 0.5984, 0.8819, 0.8272], ["O", 0.0294, 0.0938, 0.6822], ["O", 0.3819, 0.7344, 0.8721], ["O", 0.0045, 0.9103, 0.7324], ["Ga", 0.4494, 0.9085, 0.8185], ["O", 0.0715, 0.967, 0.7835], ["Ga", 0.5012, 0.8126, 0.6482], ["Ga", 0.7686, 0.8675, 0.889], ["Ga", 0.9239, 0.2046, 0.7874], ["Ta", 0.825, 0.4385, 0.9318], ["O", 0.3116, 0.7933, 0.9212], ["O", 0.531, 0.502, 0.6307], ["Ga", 0.4012, 0.9058, 0.8894], ["Ga", 0.2999, 0.778, 0.7561], ["O", 0.6833, 0.2437, 0.8629], ["O", 0.3987, 0.9876, 0.8537], ["Ta", 0.9482, 0.6859, 0.874], ["O", 0.615, 0.2845, 0.6325], ["O", 0.3252, 0.4194, 0.7348], ["O", 0.0041, 0.3905, 0.7775], ["O", 0.1544, 0.3202, 0.9598], ["Ga", 0.6678, 0.2403, 0.8214], ["Ga", 0.19, 0.2961, 0.8297], ["O", 0.5358, 0.9887, 0.6317], ["Ga", 0.6784, 0.8333, 0.6963], ["O", 0.2174, 0.1405, 0.8375], ["O", 0.9848, 0.6188, 0.9095], ["Ta", 0.6038, 0.9498, 0.7518]]}, "definitions": "The barrier for holes is the channel's valence edge less the insulator's, and that for electrons is the insulator's conduction edge less the channel's. By our own rule, the glass's valence edge passes over one filled level for every 20 anions, which in oxides usually puts it 0.2 to 0.7 eV under the highest, and with nitrogen can put it further. Its conduction edge passes over up to as many empty levels that are spread over fewer than ten atoms.", "run_times": ["r²SCAN and HSE06 on the channel's crystal (4 atoms): 11 s on 16 vCPUs (Intel Xeon).", "melt, quench and vibrations of the glass with PET-MAD, 6 runs (120 atoms): 2,611 to 5,065 s each on 4 vCPUs (AMD EPYC).", "r²SCAN relaxation of the glass in the DFT code, 6 runs (120 atoms): 136 to 478 s each on 16 vCPUs (AMD EPYC, Intel Xeon).", "levels of the glass in the DFT code, once with HSE06 and twice with dielectric-dependent PBE0, 6 runs (120 atoms): 366 to 683 s each on 16 vCPUs (AMD EPYC).", "melt and quench of the insulator on the channel with PET-MAD, 10 runs (302 atoms): 941 to 3,780 s each on 16 vCPUs (AMD EPYC, Intel Xeon).", "r²SCAN relaxation of the stack in the DFT code, 10 runs (392 atoms): 426 to 1,623 s each on 16 vCPUs (AMD EPYC, Intel Xeon)."]}